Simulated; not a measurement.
{"formula": "SrAu2F12", "space_group": "P-4m2", "property": "relaxed structure and formation energy", "method": {"name": "r²SCAN+rVV10", "program": "our DFT code", "known_error": "On layered crystals in our tests, it missed measured formation enthalpies by 0.08 eV per atom and volumes by 1.9% on average; but in 131 F-rich crystals, r²SCAN+rVV10, mostly without a U, made every volume smaller than the measured one, by 6% on average. Its competing phases and elements may have used any of our builds. Put on one zero, their energies agreed within 0.13 meV per atom in nine of ten, but about one magnetic run in fifty ended in another state."}, "notes": ["The values with spin–orbit coupling rest on a further run, with no atom moved. All the others leave it out. In our tests on six compounds, our DFT code and VASP differed by 0.01 eV per atom on average in the coupling's effect on the formation energy.", "The hull is built from a list of measured and predicted phases of these elements, in the same method. Most of those were relaxed by a learned potential and then loosely by DFT, which in a few left the potential's cell as it was.", "In our tests the cohesive energies of 22 transition metals missed by 0.4 eV per atom on average, and a compound carries its elements' errors in proportion.", "A label such as F1 counts that element's sites, in the structure's order.", "The formation energy is relative to fcc Sr (ferromagnetic in r²SCAN+rVV10, unlike the real metal; the moments lower that metal by about 8 meV per Sr atom), fcc Au and F₂ molecules.", "In our tests on compounds of Rh, Ir, Pd, Pt or Au with oxygen or a halogen, the gap in r²SCAN+rVV10 was typically 30 to 50% narrower than HSE06's, which may itself be too wide.", "With spin–orbit coupling a gap in r²SCAN+rVV10 is usually too narrow, so it needn't be nearer the real one than the gap without."], "caution": "Some of these results are doubtful; see the notes after them.", "values": {"formation_energy_eV_per_atom": -1.698, "energy_above_hull_meV_per_atom": 0, "cohesive_energy_eV_per_atom": 3.05, "band_gap_eV": 2.28, "gap_is_direct": true, "least_direct_gap_eV": 2.28, "density_g_per_cm3": 4.9, "volume_Å3_per_atom": 16.03, "magnetic_order": "none", "formation_energy_with_spin_orbit_eV_per_atom": -1.732, "band_gap_with_spin_orbit_eV": 2.18, "least_direct_gap_with_spin_orbit_eV": 2.28, "dimensions_of_bonding": 2, "is_polar": false, "nearest_neighbours_Å": {"Au–F": 1.89, "Sr–F": 2.61}, "neighbours": {"Sr": "12 F (8 at 2.61 and 4 at 3.05 Å) [distorted SrF₁₂ cuboctahedron]", "Au": "6 F (1 at 1.89, 4 at 1.91 and 1 at 1.92 Å) [AuF₆ octahedron, angles 83 to 97°]", "F1": "1 Au at 1.89 Å", "F2": "1 Au at 1.92 Å and 2 Sr at 3.05 Å", "F3": "1 Au at 1.91 Å and 1 Sr at 2.61 Å"}, "shortest_distances_of_other_pairs_Å": {"Sr–Au": 3.47}, "lowest_mixture_of_other_formulas": [{"formula": "AuF5", "space_group": "P2_1/c", "share_of_atoms": 0.8, "formation_energy_eV_per_atom": -0.967, "structure_is_by_analogy": true}, {"formula": "SrF2", "space_group": "Fm-3m", "share_of_atoms": 0.2, "formation_energy_eV_per_atom": -4.284, "structure_is_from": "the Materials Project"}], "energy_above_that_mixture_meV_per_atom": -67}, "structure": {"cell": {"a": 6.08, "c": 6.505}, "sites": [["Sr", "1a", 0, 0, 0], ["Au", "2g", 0, 0.5, 0.2587], ["F", "2g", 0, 0.5, 0.549], ["F", "2g", 0, 0.5, 0.9637], ["F", "8l", 0.2087, 0.2647, 0.2491]], "relaxed_in": "r²SCAN+rVV10", "before_relaxation": {"source": "a guess, made by putting other elements into another crystal's structure, and relaxing or resizing it with learned potentials", "space_group": "P-4m2", "cell": {"a": 6.086, "c": 6.698}, "sites": [["Sr", "1a", 0, 0, 0], ["Au", "2g", 0, 0.5, 0.2561], ["F", "2g", 0, 0.5, 0.5381], ["F", "2g", 0, 0.5, 0.969], ["F", "8l", 0.2091, 0.2648, 0.2457]]}}, "notes_on_the_results": {"notes": ["A learned potential took the relaxation's first steps, and DFT finished it. Its relaxation looked for no distortion of lower symmetry, except any that an order of spins or orbitals brings. A separate calculation of its harmonic phonons, in the same method, gave an imaginary mode. That may mean that the crystal would distort at 0 K. These values are for the structure as given.", "Through its 12 F, Sr shares faces with 4 Au, and corners with 4 Sr. Through its 6 F, Au shares faces with 2 Sr.", "The strongest bonds, judged by their lengths, form layers, and the shortest contact between those is F–F at 2.70 Å.", "The AuF₅ in the mixture lies 11 meV per atom below a measured form, which is in space group Pnma (COD 1510145).", "Learned potentials relaxed some other structures of this formula and put them higher, and DFT didn't calculate them. The nearest is in space group Pm-3m, and is estimated to lie about 80 meV per atom higher.", "The relaxed crystal is itself among the listed phases, one built by analogy with a form of CaAu₂F₁₂.", "No moments survive from a start with parallel spins.", "The band gap is direct, at M."]}, "run_times": {"relaxation_and_ground_state": ["The learned potential PET-MAD, first guess at the structure, which DFT may not use (15 atoms): 10 s on 4 vCPUs (AMD EPYC).", "Our DFT code, r²SCAN+rVV10 single point, 2 runs (15 atoms, 36 k-points): 8 s and 16 s (spin-polarised) on 4 vCPUs (AMD EPYC).", "Our DFT code, r²SCAN+rVV10 relaxation (15 atoms, 36 k-points, 9 steps): 16 s on 4 vCPUs (AMD EPYC).", "Our DFT code, r²SCAN+rVV10 relaxation (15 atoms, 150 k-points, 2 steps): 10 s on 16 vCPUs (AMD EPYC).", "Our DFT code, r²SCAN+rVV10 single point with band energies (15 atoms, 36 k-points, bands at 46 k-points): 10 s on 16 vCPUs (AMD EPYC).", "Our DFT code, r²SCAN+rVV10 single point with band energies (15 atoms, 36 k-points, bands at 22 k-points): 12 s on 4 vCPUs (AMD EPYC).", "Our DFT code, r²SCAN+rVV10+SOC single point with band energies, 2 runs (15 atoms, 36 k-points): 12 s (with a search for the band edges over many further k-points) and 17 s (bands at 9 k-points) on 16 vCPUs (AMD EPYC).", "Together these used 17 vCPU-minutes."]}}